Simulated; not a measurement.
{"series": "dissociative adsorption, as the site changes (reaction: GeH₃CH₃(g) → GeH₂CH₃* + H*; crystal: Si; face: (001)-2×1; cover of the other sites: none)", "what_changes": "the site", "about": "These values are gathered from the members' own records, and the series may have further members that aren't given here. A pair of members is compared in the methods that have both. The methods disagree on it if two put it in opposite orders, each by more than any stated margin, and it's otherwise too close to tell if one is within that margin. Signs are counted likewise. A percentage is null where the mean size is within the margin. Agreement between methods doesn't show that they're right.", "quantities": [{"quantity": "the barrier from the lowest earlier minimum on the surface to the saddle, in eV", "methods_and_checks": ["Plane-wave PAW DFT on slabs in the DFT code, with no zero-point terms. A learned potential proposed the structures, r²SCAN+rVV10 converged them, and any other method is a single point on those. This sort of step missed our check against measurements. Against 3 measured activation energies of hydrides' and HCl's sticking on Si(001) and Ge(001), with zero-point terms added and the lowest of our mechanisms for each, r²SCAN+rVV10 was off by 0.33 eV on average (98% of their mean size), and too low in each. On the same structures the error was 0.26 eV (77%) in HSE06-D3(BJ), 0.21 eV (62%) in rev-vdW-DF2, 0.19 eV (57%) in RPBE. An apparent activation energy of sticking is only a rough measure of the saddle's energy from the gas. RPBE has no dispersion term, so can put a state that dispersion binds, as it does a large adsorbed molecule, far too high. The methods' agreement is therefore also counted without it."], "members": [{"member": "at facing atoms of two dimer rows (bare Si and bare Si)", "note": "Its own record lists a doubt. Its saddle is very loose, or another motion's.", "r²SCAN+rVV10": 0.06, "HSE06-D3(BJ)": 0.0, "rev-vdW-DF2": 0.06, "RPBE": 0.19}, {"member": "at neighbouring atoms of two dimers in one row (bare Si and bare Si)", "note": "Its own record lists a doubt.", "r²SCAN+rVV10": 0.46, "HSE06-D3(BJ)": 0.6, "rev-vdW-DF2": 0.45, "RPBE": 0.38}, {"member": "at the two atoms of one dimer (bare Si and bare Si)", "r²SCAN+rVV10": 0.37, "HSE06-D3(BJ)": 0.41, "rev-vdW-DF2": 0.4, "RPBE": 0.21}], "agreement": {"margin": 0.03, "all methods but RPBE": {"on_each_member's_sign": {"agree": 2, "disagree": 0, "too_close_to_tell": 1}, "on_each_pair's_order": {"agree": 3, "disagree": 0}}, "all methods": {"on_each_member's_sign": {"agree": 2, "disagree": 0, "too_close_to_tell": 1}, "on_each_pair's_order": {"agree": 2, "disagree": 0, "too_close_to_tell": 1}}, "HSE06-D3(BJ) against r²SCAN+rVV10": {"on_each_member's_sign": {"agree": 2, "disagree": 0, "too_close_to_tell": 1}, "on_each_pair's_order": {"agree": 3, "disagree": 0}, "mean_difference": 0.04, "mean_absolute_difference_as_percent_of_the_mean_size": 27.0, "mean_absolute_difference_in_changes_between_members_as_percent_of_their_mean_size": 50.0}, "rev-vdW-DF2 against r²SCAN+rVV10": {"on_each_member's_sign": {"agree": 3, "disagree": 0}, "on_each_pair's_order": {"agree": 3, "disagree": 0}, "mean_difference": 0.00667, "mean_absolute_difference_as_percent_of_the_mean_size": 4.5, "mean_absolute_difference_in_changes_between_members_as_percent_of_their_mean_size": 10.0}, "RPBE against r²SCAN+rVV10": {"on_each_member's_sign": {"agree": 3, "disagree": 0}, "on_each_pair's_order": {"agree": 2, "disagree": 0, "too_close_to_tell": 1}, "mean_difference": -0.0367, "mean_absolute_difference_as_percent_of_the_mean_size": 41.6, "mean_absolute_difference_in_changes_between_members_as_percent_of_their_mean_size": 72.5}}}, {"quantity": "the largest rise on the whole way from the reactants to the products, any desorption included, in eV", "methods_and_checks": ["Plane-wave PAW DFT on slabs in the DFT code, with no zero-point terms. A learned potential proposed the structures, r²SCAN+rVV10 converged them, and any other method is a single point on those. This sort of step missed our check against measurements. Against 3 measured activation energies of hydrides' and HCl's sticking on Si(001) and Ge(001), with zero-point terms added and the lowest of our mechanisms for each, r²SCAN+rVV10 was off by 0.33 eV on average (98% of their mean size), and too low in each. On the same structures the error was 0.26 eV (77%) in HSE06-D3(BJ), 0.21 eV (62%) in rev-vdW-DF2, 0.19 eV (57%) in RPBE. An apparent activation energy of sticking is only a rough measure of the saddle's energy from the gas. RPBE has no dispersion term, so can put a state that dispersion binds, as it does a large adsorbed molecule, far too high. The methods' agreement is therefore also counted without it."], "members": [{"member": "at facing atoms of two dimer rows (bare Si and bare Si)", "note": "Its own record lists a doubt. Its saddle is very loose, or another motion's.", "r²SCAN+rVV10": 0.06, "HSE06-D3(BJ)": 0.0, "rev-vdW-DF2": 0.06, "RPBE": 0.19}, {"member": "at neighbouring atoms of two dimers in one row (bare Si and bare Si)", "note": "Its own record lists a doubt.", "r²SCAN+rVV10": 0.46, "HSE06-D3(BJ)": 0.6, "rev-vdW-DF2": 0.45, "RPBE": 0.38}, {"member": "at the two atoms of one dimer (bare Si and bare Si)", "r²SCAN+rVV10": 0.37, "HSE06-D3(BJ)": 0.41, "rev-vdW-DF2": 0.4, "RPBE": 0.21}], "agreement": {"margin": 0.03, "all methods but RPBE": {"on_each_member's_sign": {"agree": 2, "disagree": 0, "too_close_to_tell": 1}, "on_each_pair's_order": {"agree": 3, "disagree": 0}}, "all methods": {"on_each_member's_sign": {"agree": 2, "disagree": 0, "too_close_to_tell": 1}, "on_each_pair's_order": {"agree": 2, "disagree": 0, "too_close_to_tell": 1}}, "HSE06-D3(BJ) against r²SCAN+rVV10": {"on_each_member's_sign": {"agree": 2, "disagree": 0, "too_close_to_tell": 1}, "on_each_pair's_order": {"agree": 3, "disagree": 0}, "mean_difference": 0.04, "mean_absolute_difference_as_percent_of_the_mean_size": 27.0, "mean_absolute_difference_in_changes_between_members_as_percent_of_their_mean_size": 50.0}, "rev-vdW-DF2 against r²SCAN+rVV10": {"on_each_member's_sign": {"agree": 3, "disagree": 0}, "on_each_pair's_order": {"agree": 3, "disagree": 0}, "mean_difference": 0.00667, "mean_absolute_difference_as_percent_of_the_mean_size": 4.5, "mean_absolute_difference_in_changes_between_members_as_percent_of_their_mean_size": 10.0}, "RPBE against r²SCAN+rVV10": {"on_each_member's_sign": {"agree": 3, "disagree": 0}, "on_each_pair's_order": {"agree": 2, "disagree": 0, "too_close_to_tell": 1}, "mean_difference": -0.0367, "mean_absolute_difference_as_percent_of_the_mean_size": 41.6, "mean_absolute_difference_in_changes_between_members_as_percent_of_their_mean_size": 72.5}}}, {"quantity": "the saddle's energy from the gas, in eV", "methods_and_checks": ["Plane-wave PAW DFT on slabs in the DFT code, with no zero-point terms. A learned potential proposed the structures, r²SCAN+rVV10 converged them, and any other method is a single point on those. This sort of step missed our check against measurements. Against 3 measured activation energies of hydrides' and HCl's sticking on Si(001) and Ge(001), with zero-point terms added and the lowest of our mechanisms for each, r²SCAN+rVV10 was off by 0.33 eV on average (98% of their mean size), and too low in each. On the same structures the error was 0.26 eV (77%) in HSE06-D3(BJ), 0.21 eV (62%) in rev-vdW-DF2, 0.19 eV (57%) in RPBE. An apparent activation energy of sticking is only a rough measure of the saddle's energy from the gas. RPBE has no dispersion term, so can put a state that dispersion binds, as it does a large adsorbed molecule, far too high. The methods' agreement is therefore also counted without it."], "members": [{"member": "at facing atoms of two dimer rows (bare Si and bare Si)", "note": "Its own record lists a doubt. Its saddle is very loose, or another motion's.", "r²SCAN+rVV10": -0.61, "HSE06-D3(BJ)": -0.79, "rev-vdW-DF2": -0.55, "RPBE": 0.2}, {"member": "at neighbouring atoms of two dimers in one row (bare Si and bare Si)", "note": "Its own record lists a doubt.", "r²SCAN+rVV10": -0.23, "HSE06-D3(BJ)": -0.22, "rev-vdW-DF2": -0.19, "RPBE": 0.39}, {"member": "at the two atoms of one dimer (bare Si and bare Si)", "r²SCAN+rVV10": -0.32, "HSE06-D3(BJ)": -0.41, "rev-vdW-DF2": -0.24, "RPBE": 0.23}], "agreement": {"margin": 0.03, "all methods but RPBE": {"on_each_member's_sign": {"agree": 3, "disagree": 0}, "on_each_pair's_order": {"agree": 3, "disagree": 0}}, "all methods": {"on_each_member's_sign": {"agree": 0, "disagree": 3}, "on_each_pair's_order": {"agree": 2, "disagree": 0, "too_close_to_tell": 1}}, "HSE06-D3(BJ) against r²SCAN+rVV10": {"on_each_member's_sign": {"agree": 3, "disagree": 0}, "on_each_pair's_order": {"agree": 3, "disagree": 0}, "mean_difference": -0.0867, "mean_absolute_difference_as_percent_of_the_mean_size": 24.1, "mean_absolute_difference_in_changes_between_members_as_percent_of_their_mean_size": 50.0}, "rev-vdW-DF2 against r²SCAN+rVV10": {"on_each_member's_sign": {"agree": 3, "disagree": 0}, "on_each_pair's_order": {"agree": 3, "disagree": 0}, "mean_difference": 0.06, "mean_absolute_difference_as_percent_of_the_mean_size": 15.5, "mean_absolute_difference_in_changes_between_members_as_percent_of_their_mean_size": 10.5}, "RPBE against r²SCAN+rVV10": {"on_each_member's_sign": {"agree": 0, "disagree": 3}, "on_each_pair's_order": {"agree": 2, "disagree": 0, "too_close_to_tell": 1}, "mean_difference": 0.66, "mean_absolute_difference_as_percent_of_the_mean_size": 170.7, "mean_absolute_difference_in_changes_between_members_as_percent_of_their_mean_size": 68.4}}}, {"quantity": "the adsorption energy, in eV", "methods_and_checks": ["Plane-wave PAW DFT on slabs in the DFT code, with no zero-point terms. A learned potential proposed the structures, r²SCAN+rVV10 converged them, and any other method is a single point on those. This sort of step missed our check against measurements. Against 3 measured activation energies of hydrides' and HCl's sticking on Si(001) and Ge(001), with zero-point terms added and the lowest of our mechanisms for each, r²SCAN+rVV10 was off by 0.33 eV on average (98% of their mean size), and too low in each. On the same structures the error was 0.26 eV (77%) in HSE06-D3(BJ), 0.21 eV (62%) in rev-vdW-DF2, 0.19 eV (57%) in RPBE. An apparent activation energy of sticking is only a rough measure of the saddle's energy from the gas. RPBE has no dispersion term, so can put a state that dispersion binds, as it does a large adsorbed molecule, far too high. The methods' agreement is therefore also counted without it."], "members": [{"member": "at facing atoms of two dimer rows (bare Si and bare Si)", "note": "Its own record lists a doubt.", "r²SCAN+rVV10": -0.67, "HSE06-D3(BJ)": -0.79, "rev-vdW-DF2": -0.61, "RPBE": 0.01}, {"member": "at neighbouring atoms of two dimers in one row (bare Si and bare Si)", "note": "Its own record lists a doubt.", "r²SCAN+rVV10": -0.69, "HSE06-D3(BJ)": -0.82, "rev-vdW-DF2": -0.64, "RPBE": 0.01}, {"member": "at the two atoms of one dimer (bare Si and bare Si)", "r²SCAN+rVV10": -0.69, "HSE06-D3(BJ)": -0.82, "rev-vdW-DF2": -0.64, "RPBE": 0.01}], "agreement": {"margin": 0.03, "all methods but RPBE": {"on_each_member's_sign": {"agree": 3, "disagree": 0}, "on_each_pair's_order": {"agree": 0, "disagree": 0, "too_close_to_tell": 3}}, "all methods": {"on_each_member's_sign": {"agree": 0, "disagree": 0, "too_close_to_tell": 3}, "on_each_pair's_order": {"agree": 0, "disagree": 0, "too_close_to_tell": 3}}, "HSE06-D3(BJ) against r²SCAN+rVV10": {"on_each_member's_sign": {"agree": 3, "disagree": 0}, "on_each_pair's_order": {"agree": 0, "disagree": 0, "too_close_to_tell": 3}, "mean_difference": -0.127, "mean_absolute_difference_as_percent_of_the_mean_size": 18.5, "mean_absolute_difference_in_changes_between_members_as_percent_of_their_mean_size": null}, "rev-vdW-DF2 against r²SCAN+rVV10": {"on_each_member's_sign": {"agree": 3, "disagree": 0}, "on_each_pair's_order": {"agree": 0, "disagree": 0, "too_close_to_tell": 3}, "mean_difference": 0.0533, "mean_absolute_difference_as_percent_of_the_mean_size": 7.8, "mean_absolute_difference_in_changes_between_members_as_percent_of_their_mean_size": null}, "RPBE against r²SCAN+rVV10": {"on_each_member's_sign": {"agree": 0, "disagree": 0, "too_close_to_tell": 3}, "on_each_pair's_order": {"agree": 0, "disagree": 0, "too_close_to_tell": 3}, "mean_difference": 0.693, "mean_absolute_difference_as_percent_of_the_mean_size": 101.5, "mean_absolute_difference_in_changes_between_members_as_percent_of_their_mean_size": null}}}, {"quantity": "the reaction energy, in eV", "methods_and_checks": ["Plane-wave PAW DFT on slabs in the DFT code, with no zero-point terms. A learned potential proposed the structures, r²SCAN+rVV10 converged them, and any other method is a single point on those. This sort of step missed our check against measurements. Against 3 measured activation energies of hydrides' and HCl's sticking on Si(001) and Ge(001), with zero-point terms added and the lowest of our mechanisms for each, r²SCAN+rVV10 was off by 0.33 eV on average (98% of their mean size), and too low in each. On the same structures the error was 0.26 eV (77%) in HSE06-D3(BJ), 0.21 eV (62%) in rev-vdW-DF2, 0.19 eV (57%) in RPBE. An apparent activation energy of sticking is only a rough measure of the saddle's energy from the gas. RPBE has no dispersion term, so can put a state that dispersion binds, as it does a large adsorbed molecule, far too high. The methods' agreement is therefore also counted without it."], "members": [{"member": "at facing atoms of two dimer rows (bare Si and bare Si)", "note": "Its own record lists a doubt.", "r²SCAN+rVV10": -2.29, "HSE06-D3(BJ)": -2.3, "rev-vdW-DF2": -1.86, "RPBE": -1.37}, {"member": "at neighbouring atoms of two dimers in one row (bare Si and bare Si)", "note": "Its own record lists a doubt.", "r²SCAN+rVV10": -2.32, "HSE06-D3(BJ)": -2.33, "rev-vdW-DF2": -1.91, "RPBE": -1.32}, {"member": "at the two atoms of one dimer (bare Si and bare Si)", "r²SCAN+rVV10": -2.49, "HSE06-D3(BJ)": -2.56, "rev-vdW-DF2": -2.26, "RPBE": -1.77}], "agreement": {"margin": 0.03, "all methods but RPBE": {"on_each_member's_sign": {"agree": 3, "disagree": 0}, "on_each_pair's_order": {"agree": 2, "disagree": 0, "too_close_to_tell": 1}}, "all methods": {"on_each_member's_sign": {"agree": 3, "disagree": 0}, "on_each_pair's_order": {"agree": 2, "disagree": 1}}, "HSE06-D3(BJ) against r²SCAN+rVV10": {"on_each_member's_sign": {"agree": 3, "disagree": 0}, "on_each_pair's_order": {"agree": 2, "disagree": 0, "too_close_to_tell": 1}, "mean_difference": -0.03, "mean_absolute_difference_as_percent_of_the_mean_size": 1.3, "mean_absolute_difference_in_changes_between_members_as_percent_of_their_mean_size": 30.0}, "rev-vdW-DF2 against r²SCAN+rVV10": {"on_each_member's_sign": {"agree": 3, "disagree": 0}, "on_each_pair's_order": {"agree": 2, "disagree": 0, "too_close_to_tell": 1}, "mean_difference": 0.357, "mean_absolute_difference_as_percent_of_the_mean_size": 15.1, "mean_absolute_difference_in_changes_between_members_as_percent_of_their_mean_size": 100.0}, "RPBE against r²SCAN+rVV10": {"on_each_member's_sign": {"agree": 3, "disagree": 0}, "on_each_pair's_order": {"agree": 2, "disagree": 0, "too_close_to_tell": 1}, "mean_difference": 0.88, "mean_absolute_difference_as_percent_of_the_mean_size": 37.2, "mean_absolute_difference_in_changes_between_members_as_percent_of_their_mean_size": 140.0}}}]}